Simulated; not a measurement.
{"formula": "BaTi6O13", "space_group": "P-1", "property": "lattice thermal conductivity", "of": {"temperature_K": 300}, "method": {"name": "the phonons' Boltzmann equation with three-phonon, four-phonon and isotope scattering, and wave-like tunnelling between branches, on forces from r²SCAN", "program": "The DFT code, phono3py 4.13 and FourPhonon 1.3, with our own scripts for the force constants", "known_error": "In our test of r²SCAN near 300 K on 44 crystals that are bonded in three dimensions, it lay typically 13% above single crystals' measured values and 50% above polycrystals', and one in ten was off by a factor of 2."}, "notes": ["The conductivity is a mean over directions, for the perfect lattice as it is at 0 K, whether or not that survives to this temperature.", "The force constants were fitted to the forces in 142 randomly displaced supercells, with Born charges found by perturbation theory with r²SCAN.", "The strongest bonds set the cubic forces' share, which says little of a loosely held atom.", "The carriers' medians are weighted by the heat that each mode carries, and that of the free path needn't be the product of the other two. These medians follow whichever modes still carry the heat, so more scattering can raise them.", "Branches are counted from the lowest at each wavevector.", "The phonons' mesh has 125 wavevectors, and a listed mode's share of the heat is that of all its equivalent wavevectors together. The modes nearest Γ also stand for the longer waves that the mesh misses, so their shares, and those of the lowest frequencies, depend on the mesh.", "Tunnelling between branches is in the conductivity, and is left out of the shares of the heat and of the medians.", "The grains' walls are taken to scatter every phonon. The values by axis within one grain have the bulk crystal's tunnelling.", "An element's sites are numbered in the order in which the structure lists them.", "Wavevectors q are in the reciprocal axes of the conventional cell.", "The remaining notes are on the crystal's structure and ground state.", "In a wide-gap oxide of Ti, V, Nb, Ta, Mo or W, the gap in r²SCAN is typically 0 to 15% below the measured edge of absorption, by our tests."], "structure": {"cell": {"a": 7.481, "b": 7.538, "c": 9.893, "alpha": 72.44, "beta": 74.54, "gamma": 60.98}, "sites": [["Ba", "2i", 0.1757, 0.0313, 0.1307], ["Ti", "2i", 0.0919, 0.1554, 0.503], ["Ti", "2i", 0.1813, 0.3715, 0.7517], ["Ti", "2i", 0.2548, 0.5079, 0.2793], ["Ti", "2i", 0.2908, 0.5411, 0.9809], ["Ti", "2i", 0.3692, 0.7247, 0.5028], ["Ti", "2i", 0.4218, 0.9164, 0.7682], ["O", "2i", 0.0472, 0.4147, 0.3743], ["O", "2i", 0.0628, 0.6754, 0.1405], ["O", "2i", 0.1017, 0.8739, 0.5995], ["O", "2i", 0.1302, 0.542, 0.8721], ["O", "2i", 0.1909, 0.7115, 0.3767], ["O", "2i", 0.2236, 0.1513, 0.6397], ["O", "2i", 0.2406, 0.8288, 0.8904], ["O", "2i", 0.3317, 0.9899, 0.3875], ["O", "2i", 0.3442, 0.2925, 0.1395], ["O", "2i", 0.3734, 0.1308, 0.853], ["O", "2i", 0.3818, 0.4457, 0.6092], ["O", "2i", 0.4446, 0.5828, 0.117], ["O", "2i", 0.4827, 0.2763, 0.3666]], "relaxed_in": "r²SCAN", "starting_structure": "a measured one from the Crystallography Open Database"}, "values": {"conductivity_W_per_m_K": 2.3, "conductivity_by_axis_W_per_m_K": {"a": 2.4, "b": 2.4, "c": 2.2}, "principal_conductivities_W_per_m_K": [2.1, 2.3, 2.6], "isotopically_pure_conductivity_W_per_m_K": 2.3, "conductivity_in_100_nm_grains_W_per_m_K": 2.0, "conductivity_by_axis_within_one_100_nm_grain_W_per_m_K": {"a": 2.0, "b": 2.0, "c": 1.8}, "frequency_below_which_heat_is_carried_in_100_nm_grains_cm-1": {"50%": 62, "90%": 267}, "percent_of_heat_by_the_lowest_three_branches_in_100_nm_grains": 64, "lattice_thermal_diffusivity_mm2_per_s": 0.87, "isochoric_heat_capacity_MJ_per_m3_K": 2.7, "heat_carriers": {"median_free_path_nm": 27, "median_speed_km_per_s": 3.0, "median_lifetime_ps": 8.5, "percent_of_heat_capacity_that_carries_half_the_heat": 0.35}, "frequency_below_which_heat_is_carried_cm-1": {"50%": 51, "90%": 221}, "percent_of_heat_by_frequency_cm-1": {"0 to 50": 48, "50 to 100": 30, "100 to 150": 6, "150 to 200": 4, "200 to 250": 3, "250 to 300": 3, "300 to 350": 2, "over 350": 4}, "percent_of_heat_by_branch": {"1": 27, "2": 30, "3": 15, "4": 1, "5": 1, "6": 1, "7 to 120": 25}, "modes_that_carry_the_most_heat": [{"branch": 3, "at": "q = (0, 0, 1/5)", "equivalent_wavevectors": 2, "frequency_cm-1": 47, "speed_km_per_s": 6.1, "lifetime_ps": 14, "percent_of_heat": 6.6}, {"branch": 2, "at": "q = (0, 1/5, 0)", "equivalent_wavevectors": 2, "frequency_cm-1": 39, "speed_km_per_s": 3.5, "lifetime_ps": 16, "percent_of_heat": 3.5}, {"branch": 2, "at": "q = (1/5, 0, 0)", "equivalent_wavevectors": 2, "frequency_cm-1": 40, "speed_km_per_s": 3.5, "lifetime_ps": 14, "percent_of_heat": 3.4}, {"branch": 1, "at": "q = (0, 0, 1/5)", "equivalent_wavevectors": 2, "frequency_cm-1": 25, "speed_km_per_s": 3.5, "lifetime_ps": 20, "percent_of_heat": 3.3}, {"branch": 2, "at": "q = (1/5, 1/5, 1/5)", "equivalent_wavevectors": 2, "frequency_cm-1": 42, "speed_km_per_s": 3.5, "lifetime_ps": 15, "percent_of_heat": 3.2}, {"branch": 2, "at": "q = (0, 0, 1/5)", "equivalent_wavevectors": 2, "frequency_cm-1": 27, "speed_km_per_s": 3.6, "lifetime_ps": 19, "percent_of_heat": 3.1}, {"branch": 2, "at": "q = (1/5, 1/5, 0)", "equivalent_wavevectors": 2, "frequency_cm-1": 44, "speed_km_per_s": 3.5, "lifetime_ps": 13, "percent_of_heat": 2.9}, {"branch": 2, "at": "q = (0, 1/5, 1/5)", "equivalent_wavevectors": 2, "frequency_cm-1": 45, "speed_km_per_s": 3.7, "lifetime_ps": 12, "percent_of_heat": 2.7}], "heat_capacity_weighted_anharmonic_linewidth_percent_of_frequency": 3.7, "cubic_forces_at_classical_thermal_displacements_percent_of_harmonic": 14, "four_phonon_percent_of_heat_carrying_phonons_scattering": 5, "tunnelling_percent_of_conductivity": 36}, "ground_state": {"method": "r²SCAN", "program": "dft", "energy_above_hull_meV_per_atom": 1, "magnetic_order": "none"}, "notes_on_the_results": {"notes": ["The direction of the lowest principal value lies 11° from c.", "The conductivity would be 4% higher without four-phonon scattering, and unchanged in the relaxation-time approximation.", "Our own correction for the longest sound waves, which phono3py's mesh samples poorly, gives 14% of the conductivity.", "Tunnelling isn't calculated again for the mean values without four-phonon scattering, with one isotope of each element and in grains, but is held at 0.84 W/(m K).", "By the fitted force constants, the lowest optical mode at Γ is 76 cm⁻¹, with 96% of its kinetic energy on Ba; and the lowest mode of the waves that double the cell, at q = (0, 0, 1/2), is 52 cm⁻¹, with 46% of its kinetic energy on Ti (12% on Ti1 and 11% on Ti5), 28% on O and 27% on Ba.", "A separate calculation of its harmonic spectrum, by frozen waves, found no imaginary mode at its own wavevectors."]}, "run_times": {"this_property": ["Drawing of randomly displaced supercells: 10 s on 4 vCPUs (AMD EPYC).", "r²SCAN single point, 146 runs: from 11 s (120 atoms, 2 k-points) to 2.5 min (200 atoms, 6 k-points) on 16 vCPUs, summing to 77 min.", "r²SCAN DFPT permittivity and Born charges with their ground state (40 atoms, 3×3×3 k-mesh, further k-points of its own for the field's response): 61 s on 16 vCPUs (AMD EPYC).", "phono3py and FourPhonon, phonon Boltzmann transport with three-phonon scattering and randomly sampled four-phonon processes, after a fit of force constants to given forces (40 atoms, 125 three-phonon q-points): 77 min on 16 vCPUs (AMD EPYC).", "Together these used 41 vCPU-hours."]}}